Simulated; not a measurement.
{"material": "amorphous Hf₀.₈Si₀.₂O₁.₄₅N₀.₃₆ on monolayer MoTe₂", "family": "amorphous insulators on monolayer channels", "design": {"channel": "MoTe2", "host": "Hf", "guest": "Si", "share": 0.2, "nitrogen": 0.2}, "what": "one periodic stack of amorphous Hf₀.₈Si₀.₂O₁.₄₅N₀.₃₆ and monolayer MoTe₂, with two interfaces", "formula": "Hf40Mo12H8N18O77Si10Te24", "method": "A stack is periodic, with one perfect trigonal prismatic sheet of 12 formula units between the two faces of a film of the insulator. The film was melted and quenched alone by the learned potential PET-MAD, with every mass set to 25 u, and four hydrogens on each face, which extra anions balance (two H₂O in an oxide). Restraints kept it within 21 Å, the anions apart, and each hydrogen on an anion near its face. That potential, with D3's dispersion, laid the sheet on the film and set the stack's height. Then r²SCAN+rVV10 relaxed its atoms for up to about eight steps at Γ, and r²SCAN at one other k-point lined up the sheet and the film's middle by the potentials at their atoms. The insulator's edges are medians over 6 cells of the glass alone, which PET-MAD quenched and r²SCAN relaxed. They are from PBE0 with 1/ε∞ of exact exchange, in one snapshot of PET-MAD's zero-point and 300 K vibrations. The sheet is cut from the 2H crystal, as r²SCAN+rVV10 relaxes that. Its edges are the free sheet's in HSE06, each moved as spin–orbit coupling moves r²SCAN's. The code is our DFT code, but for the crystal, the spin–orbit shifts and the glass's ε∞, which are VASP's.", "check_against_measurements": {"summary": "This method failed its check, against 20 barriers for holes by photoemission on MoS₂ and WS₂ of one or more layers. A change of insulator was 1.31 eV off (root mean square), where 0.5 was allowed and predicting no change gives 1.28. The values were 1.0 eV off, and the worst, one each of TiO₂ and ZnO, 2.5 eV. Three changes of channel on silica were 0.95 eV off, against 0.57. Six conduction edges by internal photoemission were from 0.4 eV too low to 1.4 eV too high. These figures are from before hydrogen was tethered to the anions in the melt. The channel's gap, which the barrier for electrons subtracts, is unchecked, as are the density, the permittivity and the bonds.", "properties": {}}, "caveats": ["The barriers rest on the dipoles of the film's faces, which the potential and the assumed amount of hydrogen set, and the standard errors leave that out. The potential feels no long-range field, and nothing keeps a film unpolarised. So a stack's barriers are for the film's middle, between faces whose own can differ by 2 eV. An insulator that is grown on a sheet may meet it quite differently, and its screening of the sheet's gap isn't included.", "A stack has a gap if r²SCAN gives it over 0.3 eV at its one k-point. The others are averaged in, and the mean is unsound if they are the majority.", "By our own rule, a cell is partly crystallised if its cations' strongest Bragg peak is over half a perfect crystal's. Glassy ones have 0.15 to 0.4 of it, and some lie between.", "The hybrid's gaps of these glasses can miss those of real films by about 2 eV either way. Silica's is 9.9 eV against a measured 8.9 (Afanas'ev and Stesmans, 2000).", "The quick quench leaves defects in some films, such as molecules of water, or silicon with under four anions."], "this_stack": {"electron_barrier_ev": 1.708, "hole_barrier_ev": 2.206, "r2scan_gap_at_one_k_point_ev": 1.493}, "mean_of_all_stacks": {"electron_barrier_ev": 1.583, "hole_barrier_ev": 2.334, "percent_with_a_gap": 100.0}, "partly_crystallised": false, "strongest_bragg_peak_of_the_cations": 0.275, "closest_pair_across_without_hydrogen": {"atoms": "Te–N", "angstrom": 3.09}, "hydrogens_on_no_anion": 0, "oxygens_with_two_or_more_hydrogens": 0, "silicons_with_under_four_anions": 0, "quench_ps": 14.4, "structure_from_learned_potential": {"lattice_angstrom": [[12.271, 0.0, 0.0], [-6.135, 10.627, 0.0], [0.0, 0.0, 23.627]], "sites_fractional": [["Mo", 0.1912, 0.6904, 0.0875], ["Te", 0.8567, 0.3578, 0.0122], ["Te", 0.8544, 0.3519, 0.1628], ["Mo", 0.3574, 0.023, 0.0879], ["Te", 0.022, 0.6907, 0.0137], ["Te", 0.0263, 0.6906, 0.1656], ["Mo", 0.1907, 0.1909, 0.0908], ["Te", 0.8551, 0.853, 0.0169], ["Te", 0.8568, 0.8565, 0.1674], ["Mo", 0.36, 0.5225, 0.088], ["Te", 0.0235, 0.1872, 0.0132], ["Te", 0.0234, 0.1914, 0.1662], ["Mo", 0.5248, 0.856, 0.0877], ["Te", 0.1918, 0.5225, 0.0114], ["Te", 0.1942, 0.5233, 0.1614], ["Mo", 0.5243, 0.3555, 0.0895], ["Te", 0.1881, 0.0245, 0.015], ["Te", 0.1941, 0.0249, 0.1667], ["Mo", 0.6892, 0.6876, 0.0919], ["Te", 0.3575, 0.3539, 0.0131], ["Te", 0.3592, 0.3574, 0.1658], ["Mo", 0.8573, 0.0233, 0.0905], ["Te", 0.5265, 0.6895, 0.013], ["Te", 0.522, 0.6894, 0.1655], ["Mo", 0.6895, 0.1875, 0.0868], ["Te", 0.3573, 0.8567, 0.0112], ["Te", 0.3596, 0.8567, 0.1627], ["Mo", 0.8572, 0.5233, 0.09], ["Te", 0.5228, 0.1898, 0.0114], ["Te", 0.5254, 0.1872, 0.1636], ["Mo", 0.0247, 0.8573, 0.0914], ["Te", 0.6905, 0.524, 0.0145], ["Te", 0.6901, 0.5202, 0.1669], ["Mo", 0.0234, 0.3552, 0.0876], ["Te", 0.6924, 0.0214, 0.012], ["Te", 0.6888, 0.0227, 0.1646], ["O", 0.8542, 0.794, 0.5034], ["Si", 0.8373, 0.5978, 0.3662], ["O", 0.6836, 0.0959, 0.6135], ["N", 0.29, 0.8404, 0.2961], ["Hf", 0.6329, 0.9806, 0.3936], ["N", 0.9987, 0.6862, 0.3653], ["N", 0.2893, 0.92, 0.4004], ["O", 0.4745, 0.2252, 0.2946], ["Hf", 0.6241, 0.5069, 0.5843], ["O", 0.626, 0.3956, 0.887], ["N", 0.5182, 0.3116, 0.4004], ["O", 0.3014, 0.7345, 0.7369], ["O", 0.5445, 0.5028, 0.2878], ["Si", 0.9339, 0.1176, 0.3533], ["O", 0.8889, 0.4676, 0.8234], ["O", 0.106, 0.3424, 0.5302], ["Hf", 0.13, 0.0158, 0.7241], ["Hf", 0.4354, 0.3606, 0.3361], ["N", 0.74, 0.7561, 0.7854], ["Hf", 0.8132, 0.916, 0.7371], ["O", 0.166, 0.0116, 0.6373], ["Si", 0.8581, 0.6684, 0.4924], ["O", 0.9635, 0.0234, 0.3164], ["O", 0.6071, 0.2658, 0.6186], ["Si", 0.8262, 0.6832, 0.7886], ["Hf", 0.1115, 0.6898, 0.3], ["O", 0.9916, 0.125, 0.419], ["N", 0.3798, 0.6639, 0.8283], ["O", 0.7557, 0.0497, 0.4627], ["O", 0.3831, 0.9177, 0.6543], ["O", 0.5215, 0.3256, 0.7896], ["O", 0.9827, 0.0552, 0.6962], ["Hf", 0.4819, 0.6621, 0.741], ["O", 0.0839, 0.432, 0.8635], ["O", 0.1466, 0.6554, 0.6272], ["Hf", 0.3656, 0.0233, 0.3219], ["O", 0.0824, 0.5383, 0.5175], ["O", 0.876, 0.4081, 0.615], ["Hf", 0.3352, 0.2193, 0.654], ["Si", 0.1861, 0.4915, 0.5111], ["O", 0.7877, 0.0731, 0.3442], ["O", 0.5649, 0.3413, 0.5248], ["O", 0.3732, 0.163, 0.5755], ["Hf", 0.3866, 0.9835, 0.7319], ["Hf", 0.6135, 0.4382, 0.7181], ["O", 0.5296, 0.5302, 0.7534], ["Hf", 0.7523, 0.2583, 0.6604], ["O", 0.9797, 0.9201, 0.7741], ["Hf", 0.4942, 0.6733, 0.5651], ["O", 0.7435, 0.5646, 0.6595], ["Hf", 0.9135, 0.8616, 0.3557], ["N", 0.2205, 0.2257, 0.7183], ["Hf", 0.4607, 0.3827, 0.4659], ["Hf", 0.2468, 0.4576, 0.8211], ["N", 0.9182, 0.6793, 0.7344], ["O", 0.0615, 0.5129, 0.7448], ["O", 0.0842, 0.3021, 0.7856], ["N", 0.3526, 0.383, 0.8431], ["O", 0.6145, 0.6521, 0.8852], ["O", 0.297, 0.5135, 0.7424], ["Hf", 0.0616, 0.2498, 0.7028], ["N", 0.0217, 0.5069, 0.2725], ["O", 0.8992, 0.9216, 0.8913], ["O", 0.4896, 0.5126, 0.4053], ["O", 0.9585, 0.4463, 0.4131], ["Hf", 0.3268, 0.236, 0.7882], ["O", 0.2027, 0.4768, 0.4439], ["O", 0.1828, 0.7196, 0.8324], ["Hf", 0.5946, 0.7052, 0.4112], ["N", 0.3726, 0.1379, 0.7209], ["O", 0.2505, 0.0858, 0.3546], ["Si", 0.1204, 0.3035, 0.5935], ["O", 0.7978, 0.5658, 0.5453], ["O", 0.7076, 0.3389, 0.7293], ["O", 0.2652, 0.3343, 0.3486], ["O", 0.7187, 0.531, 0.796], ["O", 0.9966, 0.6785, 0.4944], ["O", 0.2712, 0.74, 0.4582], ["Si", 0.8791, 0.6989, 0.6688], ["N", 0.517, 0.7948, 0.3714], ["O", 0.4914, 0.5033, 0.532], ["O", 0.3045, 0.5711, 0.5507], ["Hf", 0.6347, 0.0224, 0.8071], ["N", 0.7811, 0.8593, 0.4034], ["O", 0.0505, 0.927, 0.4147], ["O", 0.7854, 0.9627, 0.5509], ["Si", 0.2027, 0.993, 0.4091], ["O", 0.185, 0.6285, 0.3604], ["Hf", 0.0825, 0.6203, 0.4349], ["Hf", 0.5652, 0.9106, 0.6622], ["O", 0.56, 0.1398, 0.8419], ["O", 0.5236, 0.0979, 0.5293], ["Hf", 0.1951, 0.8484, 0.6319], ["O", 0.6375, 0.6674, 0.6001], ["O", 0.2255, 0.2563, 0.5931], ["O", 0.5922, 0.8543, 0.7456], ["O", 0.7978, 0.0115, 0.7997], ["Hf", 0.2097, 0.1324, 0.5296], ["O", 0.8737, 0.8276, 0.662], ["N", 0.1506, 0.4009, 0.6476], ["Hf", 0.0384, 0.9154, 0.8548], ["O", 0.1503, 0.8828, 0.9026], ["Hf", 0.7227, 0.8331, 0.8625], ["O", 0.5144, 0.9372, 0.4653], ["O", 0.7883, 0.5996, 0.4321], ["O", 0.747, 0.9429, 0.661], ["Hf", 0.3459, 0.7876, 0.3746], ["Hf", 0.5517, 0.4873, 0.847], ["O", 0.011, 0.2717, 0.3426], ["O", 0.2405, 0.8747, 0.5534], ["N", 0.5363, 0.0636, 0.358], ["O", 0.5695, 0.7367, 0.4876], ["O", 0.0228, 0.0329, 0.5357], ["O", 0.8915, 0.2548, 0.7137], ["N", 0.4394, 0.688, 0.6595], ["O", 0.4946, 0.3938, 0.6503], ["O", 0.9881, 0.1796, 0.6133], ["N", 0.7798, 0.4501, 0.3373], ["Hf", 0.6444, 0.0136, 0.5332], ["Si", 0.319, 0.7572, 0.8048], ["Hf", 0.9802, 0.5694, 0.5774], ["Hf", 0.241, 0.5864, 0.6746], ["O", 0.1882, 0.882, 0.7227], ["O", 0.4153, 0.911, 0.8083], ["Hf", 0.6118, 0.2569, 0.348], ["O", 0.5818, 0.0519, 0.7223], ["N", 0.268, 0.2681, 0.4701], ["O", 0.7625, 0.247, 0.3021], ["O", 0.7731, 0.2187, 0.8202], ["O", 0.9333, 0.7219, 0.8396], ["Si", 0.5238, 0.2141, 0.5617], ["O", 0.9865, 0.7193, 0.6217], ["Hf", 0.871, 0.9639, 0.4759], ["Hf", 0.164, 0.3066, 0.4145], ["O", 0.2611, 0.0415, 0.4737], ["O", 0.532, 0.8596, 0.5766], ["Hf", 0.6873, 0.3335, 0.8238], ["Hf", 0.945, 0.3457, 0.7914], ["O", 0.6112, 0.9055, 0.8705], ["Hf", 0.9288, 0.3848, 0.3352], ["Hf", 0.9066, 0.986, 0.6121], ["O", 0.1969, 0.0674, 0.814], ["Hf", 0.0225, 0.6283, 0.7864], ["O", 0.7927, 0.6816, 0.3282], ["Hf", 0.3499, 0.9275, 0.4861], ["H", 0.7739, 0.4627, 0.2947], ["H", 0.6296, 0.5706, 0.2946], ["H", 0.7568, 0.164, 0.3052], ["H", 0.0648, 0.4736, 0.2465], ["H", 0.4781, 0.102, 0.8591], ["H", 0.0786, 0.4866, 0.8912], ["H", 0.4373, 0.702, 0.8626], ["H", 0.1775, 0.8253, 0.8895]]}, "structure_after_r2scan": {"lattice_angstrom": [[12.271, 0.0, 0.0], [-6.135, 10.627, 0.0], [0.0, 0.0, 23.627]], "sites_fractional": [["Mo", 0.2431, 0.7042, 0.0934], ["Te", 0.9081, 0.3721, 0.0154], ["Te", 0.9036, 0.3641, 0.1657], ["Mo", 0.4084, 0.0376, 0.0923], ["Te", 0.0752, 0.7048, 0.0183], ["Te", 0.0752, 0.7041, 0.1694], ["Mo", 0.2408, 0.2036, 0.0931], ["Te", 0.9104, 0.8687, 0.0194], ["Te", 0.9082, 0.8713, 0.1701], ["Mo", 0.4107, 0.5384, 0.092], ["Te", 0.0749, 0.2027, 0.0159], ["Te", 0.0744, 0.2055, 0.1691], ["Mo", 0.5774, 0.8713, 0.0917], ["Te", 0.2434, 0.5391, 0.0159], ["Te", 0.2441, 0.536, 0.1675], ["Mo", 0.5761, 0.3695, 0.0922], ["Te", 0.2405, 0.0374, 0.0171], ["Te", 0.2457, 0.0404, 0.1707], ["Mo", 0.7414, 0.7019, 0.0945], ["Te", 0.4088, 0.37, 0.0164], ["Te", 0.4086, 0.3703, 0.1681], ["Mo", 0.9087, 0.0378, 0.093], ["Te", 0.5786, 0.7052, 0.0167], ["Te", 0.5748, 0.705, 0.1695], ["Mo", 0.739, 0.1996, 0.0894], ["Te", 0.4082, 0.8703, 0.0161], ["Te", 0.4127, 0.8722, 0.1681], ["Mo", 0.907, 0.5368, 0.0935], ["Te", 0.5724, 0.2024, 0.0145], ["Te", 0.5774, 0.2025, 0.1674], ["Mo", 0.0782, 0.8729, 0.095], ["Te", 0.7424, 0.5382, 0.0165], ["Te", 0.7401, 0.534, 0.1701], ["Mo", 0.0755, 0.3705, 0.0913], ["Te", 0.7434, 0.0346, 0.0143], ["Te", 0.7412, 0.0378, 0.1683], ["O", 0.8469, 0.7912, 0.5036], ["Si", 0.8396, 0.5984, 0.3654], ["O", 0.675, 0.0943, 0.6109], ["N", 0.29, 0.8447, 0.2988], ["Hf", 0.6296, 0.9846, 0.3912], ["N", 0.0006, 0.6769, 0.3665], ["N", 0.2916, 0.9308, 0.4028], ["O", 0.4682, 0.2301, 0.2961], ["Hf", 0.6189, 0.5094, 0.5847], ["O", 0.6025, 0.3838, 0.8914], ["N", 0.514, 0.3125, 0.4014], ["O", 0.2537, 0.7064, 0.7207], ["O", 0.5463, 0.5127, 0.2924], ["Si", 0.9319, 0.1203, 0.3517], ["O", 0.8611, 0.4476, 0.8365], ["O", 0.0877, 0.3357, 0.5269], ["Hf", 0.0995, 0.0099, 0.7197], ["Hf", 0.4332, 0.3673, 0.3387], ["N", 0.7061, 0.7396, 0.7792], ["Hf", 0.7897, 0.9062, 0.734], ["O", 0.1419, 0.0245, 0.6331], ["Si", 0.8541, 0.6674, 0.4917], ["O", 0.9605, 0.026, 0.3145], ["O", 0.5943, 0.2652, 0.6239], ["Si", 0.7947, 0.6683, 0.7875], ["Hf", 0.1162, 0.6883, 0.3012], ["O", 0.9844, 0.1226, 0.4181], ["N", 0.3594, 0.6634, 0.8138], ["O", 0.7475, 0.0495, 0.4615], ["O", 0.3865, 0.9254, 0.6572], ["O", 0.4998, 0.3176, 0.7967], ["O", 0.9554, 0.0487, 0.6946], ["Hf", 0.4785, 0.6534, 0.7383], ["O", 0.0722, 0.4285, 0.8626], ["O", 0.1426, 0.6481, 0.6197], ["Hf", 0.359, 0.027, 0.3234], ["O", 0.0743, 0.5332, 0.5183], ["O", 0.8624, 0.4009, 0.6161], ["Hf", 0.3162, 0.2337, 0.6514], ["Si", 0.1789, 0.4884, 0.5146], ["O", 0.7851, 0.0742, 0.3436], ["O", 0.5553, 0.339, 0.5281], ["O", 0.3619, 0.1637, 0.5795], ["Hf", 0.4012, 0.0257, 0.7284], ["Hf", 0.5757, 0.3998, 0.7165], ["O", 0.5056, 0.5069, 0.7505], ["Hf", 0.7379, 0.2492, 0.6632], ["O", 0.9538, 0.9136, 0.7732], ["Hf", 0.4934, 0.6738, 0.5623], ["O", 0.7258, 0.5542, 0.6616], ["Hf", 0.9073, 0.8632, 0.3528], ["N", 0.1944, 0.213, 0.7182], ["Hf", 0.4506, 0.3763, 0.4679], ["Hf", 0.2294, 0.4562, 0.8131], ["N", 0.9006, 0.6717, 0.7384], ["O", 0.0126, 0.4905, 0.7519], ["O", 0.067, 0.2995, 0.7831], ["N", 0.3291, 0.3795, 0.8399], ["O", 0.5915, 0.6439, 0.8815], ["O", 0.2881, 0.5082, 0.7327], ["Hf", 0.0353, 0.2421, 0.7014], ["N", 0.0414, 0.5066, 0.2741], ["O", 0.8686, 0.9121, 0.8902], ["O", 0.4818, 0.5094, 0.408], ["O", 0.9607, 0.4381, 0.4128], ["Hf", 0.3058, 0.2323, 0.7874], ["O", 0.2125, 0.483, 0.449], ["O", 0.1636, 0.7203, 0.8209], ["Hf", 0.5858, 0.7038, 0.4088], ["N", 0.4031, 0.1915, 0.7142], ["O", 0.2366, 0.0822, 0.3553], ["Si", 0.0947, 0.2931, 0.5907], ["O", 0.7914, 0.5638, 0.5446], ["O", 0.6937, 0.3298, 0.7337], ["O", 0.261, 0.3346, 0.3547], ["O", 0.6949, 0.5162, 0.7968], ["O", 0.9913, 0.6748, 0.4946], ["O", 0.263, 0.7451, 0.4631], ["Si", 0.8638, 0.6858, 0.6715], ["N", 0.5139, 0.7985, 0.3699], ["O", 0.4857, 0.5066, 0.531], ["O", 0.2906, 0.5615, 0.5608], ["Hf", 0.6153, 0.0115, 0.8029], ["N", 0.7728, 0.8553, 0.401], ["O", 0.0387, 0.9174, 0.4129], ["O", 0.7698, 0.9542, 0.5488], ["Si", 0.1921, 0.9899, 0.4099], ["O", 0.1932, 0.6355, 0.3644], ["Hf", 0.0795, 0.6143, 0.4353], ["Hf", 0.5536, 0.9086, 0.6589], ["O", 0.5167, 0.12, 0.8231], ["O", 0.5111, 0.0969, 0.5328], ["Hf", 0.1943, 0.8309, 0.638], ["O", 0.6406, 0.6758, 0.5957], ["O", 0.2079, 0.2587, 0.589], ["O", 0.5782, 0.853, 0.7418], ["O", 0.7771, 0.0, 0.7986], ["Hf", 0.1922, 0.1164, 0.5352], ["O", 0.8672, 0.8208, 0.6635], ["N", 0.1222, 0.3895, 0.6453], ["Hf", 0.0078, 0.907, 0.8534], ["O", 0.1199, 0.8786, 0.9025], ["Hf", 0.6951, 0.8238, 0.8593], ["O", 0.5039, 0.9434, 0.4619], ["O", 0.7877, 0.601, 0.4305], ["O", 0.7307, 0.9307, 0.6565], ["Hf", 0.3467, 0.798, 0.3789], ["Hf", 0.5293, 0.474, 0.8489], ["O", 0.0079, 0.2724, 0.3407], ["O", 0.2381, 0.8866, 0.5617], ["N", 0.5332, 0.0666, 0.3553], ["O", 0.5638, 0.7422, 0.4848], ["O", 0.0065, 0.0286, 0.5333], ["O", 0.8679, 0.2393, 0.7176], ["N", 0.4452, 0.6897, 0.6562], ["O", 0.4776, 0.4019, 0.644], ["O", 0.9662, 0.1676, 0.6106], ["N", 0.7795, 0.4503, 0.3369], ["Hf", 0.6336, 0.0114, 0.5311], ["Si", 0.2898, 0.7473, 0.7861], ["Hf", 0.9664, 0.5607, 0.5771], ["Hf", 0.247, 0.5799, 0.6595], ["O", 0.2034, 0.9182, 0.7164], ["O", 0.3948, 0.8983, 0.7889], ["Hf", 0.607, 0.2587, 0.3472], ["O", 0.5874, 0.0654, 0.7171], ["N", 0.2586, 0.2582, 0.4739], ["O", 0.7584, 0.2495, 0.2995], ["O", 0.7441, 0.202, 0.8257], ["O", 0.8966, 0.714, 0.8415], ["Si", 0.5116, 0.2126, 0.5663], ["O", 0.9765, 0.7036, 0.6281], ["Hf", 0.858, 0.9595, 0.474], ["Hf", 0.1585, 0.3039, 0.4201], ["O", 0.2376, 0.0282, 0.4767], ["O", 0.5165, 0.8566, 0.5732], ["Hf", 0.6652, 0.3238, 0.8278], ["Hf", 0.9205, 0.3313, 0.7977], ["O", 0.5824, 0.8944, 0.8666], ["Hf", 0.9272, 0.384, 0.334], ["Hf", 0.8917, 0.974, 0.6093], ["O", 0.1799, 0.0581, 0.8081], ["Hf", 0.9864, 0.6084, 0.7954], ["O", 0.8003, 0.6834, 0.325], ["Hf", 0.3389, 0.9282, 0.4899], ["H", 0.7686, 0.4615, 0.2944], ["H", 0.6349, 0.5761, 0.2946], ["H", 0.7499, 0.1659, 0.2992], ["H", 0.0978, 0.475, 0.2575], ["H", 0.4497, 0.0832, 0.8505], ["H", 0.0618, 0.4691, 0.8953], ["H", 0.4105, 0.7093, 0.849], ["H", 0.1702, 0.8419, 0.8912]]}, "definitions": "The barrier for holes is the channel's valence edge less the insulator's, and that for electrons is the insulator's conduction edge less the channel's. By our own rule, the glass's valence edge passes over one filled level for every 20 anions, which in oxides usually puts it 0.2 to 0.7 eV under the highest, and with nitrogen can put it further. Its conduction edge passes over up to as many empty levels that are spread over fewer than ten atoms.", "run_times": ["r²SCAN and HSE06 on the channel in our DFT code, 2 runs (3 to 12 atoms): 17 to 235 s each on 16 vCPUs (AMD EPYC, Intel Xeon).", "melt, quench and vibrations of the glass with PET-MAD, 6 runs (99 atoms): 924 to 2,653 s each on 4 vCPUs (AMD EPYC, Intel Xeon).", "r²SCAN relaxation of the glass in our DFT code, 6 runs (99 atoms): 152 to 981 s each on 16 vCPUs (AMD EPYC, Intel Xeon).", "levels of the glass in our DFT code, once with HSE06 and twice with dielectric-dependent PBE0, 6 runs (99 atoms): 371 to 793 s each on 16 vCPUs (AMD EPYC, Intel Xeon).", "melt and quench of the film with PET-MAD, 16 runs (153 atoms): 933 to 1,965 s each on 4 vCPUs (AMD EPYC, Intel Xeon).", "relaxation of the sheet on the film with PET-MAD and D3, 16 runs (189 atoms): 370 to 1,001 s each on 4 vCPUs (AMD EPYC, Intel Xeon).", "r²SCAN+rVV10 relaxation of the stack in our DFT code, 16 runs (189 atoms): 131 to 478 s each on 16 vCPUs (AMD EPYC, Intel Xeon)."]}